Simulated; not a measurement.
{"formula": "Ni6Zn5Sn", "space_group": "Cmmm", "property": "electric field gradients and quadrupole couplings", "method": {"name": "r²SCAN", "program": "our DFT code", "known_error": "In our tests on 74 crystals, 83 quadrupole couplings of various elements lay typically 10% from the measured ones, and within 25% four times in five, though small ones can be far off."}, "notes": ["The gradients are for atoms at rest. Vzz is the tensor's principal value of largest size. A coupling is the size of eQVzz/h, for the isotope's tabulated quadrupole moment Q (Stone, IAEA, INDC(NDS)-0833, 2021). A site's number counts its element's sites in the structure's order.", "Spin–orbit coupling is left out, which can move the gradients at and beside Sn. In our tests it moved some heavy elements' by next to nothing, and Bi's in Bi₂Se₃ by over half."], "caution": "Some of these results are doubtful; see the notes after them.", "values": {"sites": {"Ni1": {"Vzz_1e21_V_per_m2": -1.36, "asymmetry": 0.94, "isotope": "61Ni", "quadrupole_coupling_size_MHz": 5.31, "highest_NQR_line_MHz": 3.02}, "Ni2": {"Vzz_1e21_V_per_m2": 1.53, "asymmetry": 0.26, "isotope": "61Ni", "quadrupole_coupling_size_MHz": 5.99, "highest_NQR_line_MHz": 3.03}, "Zn1": {"Vzz_1e21_V_per_m2": -0.48, "asymmetry": 0.33, "Vzz_axis": "along a", "isotope": "67Zn", "quadrupole_coupling_size_MHz": 1.42, "highest_NQR_line_MHz": 0.418}, "Zn2": {"Vzz_1e21_V_per_m2": -1.14, "asymmetry": 0.27, "Vzz_axis": "along c", "isotope": "67Zn", "quadrupole_coupling_size_MHz": 3.37, "highest_NQR_line_MHz": 0.996}, "Zn3": {"Vzz_1e21_V_per_m2": -2.4, "asymmetry": 0.2, "Vzz_axis": "along c", "isotope": "67Zn", "quadrupole_coupling_size_MHz": 7.09, "highest_NQR_line_MHz": 2.11}, "Sn": {"Vzz_1e21_V_per_m2": -5.8, "asymmetry": 0.05}}}, "structure": {"cell": {"a": 3.849, "b": 11.555, "c": 6.587}, "sites": [["Ni", "4k", 0, 0, 0.2385], ["Ni", "8n", 0, 0.3315, 0.2408], ["Zn", "2b", 0.5, 0, 0], ["Zn", "4i", 0, 0.1666, 0], ["Zn", "4j", 0, 0.1745, 0.5], ["Sn", "2c", 0.5, 0, 0.5]], "relaxed_in": "r²SCAN", "starting_structure": "a calculated one from the Alexandria database"}, "ground_state": {"method": "r²SCAN", "program": "our DFT code", "energy_above_hull_meV_per_atom": 35, "magnetic_order": "none"}, "notes_on_the_results": {"notes": ["The gradient at Ni1 and Ni2 is less sure than the known error says. In our repeats of gradients over 0.3 × 10²¹ V/m² that passed our other checks, our DFT code's and VASP's sizes differed by over a quarter at 17 of 48 sites of Ni and 12 of 44 of Ir, against 4% of all others.", "At Ni1, Ni2 and Sn, a coarser mesh of k-points may change the gradient by up to a quarter, or by 0.04 × 10²¹ V/m² where it is small.", "Where the asymmetry is near 1, Vzz's sign and axis say little."]}, "run_times": {"this_property": ["Our DFT code, r²SCAN single point with electric field gradients (12 atoms, 1,344 k-points): 26 s on 16 vCPUs (AMD EPYC).", "Our DFT code, r²SCAN single point with electric field gradients (12 atoms, 600 k-points): 68 s on 4 vCPUs (AMD EPYC).", "Together these used 11 vCPU-minutes."]}}